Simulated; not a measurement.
{"formula": "La3Se4", "space_group": "I-43d", "property": "sound speeds, the Debye temperature, and rough estimates of the thermal conductivity", "method": {"name": "Christoffel's equation for sound, starting from the crystal as relaxed in r²SCAN", "program": "dft", "run_in": "r²SCAN", "by_quantity": ["Debye temperature, longitudinal speed of sound, transverse speed of sound: r²SCAN, from the elastic constants"], "in_general": "The elastic constants, from strained cells in the ground state's own method, give the speeds and the Debye temperature. Cahill's model gives the conductivity of a glass, and Slack's formula a rough one for the crystal, with no scattering calculated and the anharmonicity guessed from Poisson's ratio. In our test on 51 measured crystals, with r²SCAN's elastic constants, Slack's was typically off by a factor of 2.6, either way. The ground state's own program gives the stresses. Our own scripts fit the elastic constants to them, and apply the published formulas."}, "caution": "Some of these results are doubtful; see the notes after them.", "structure": {"cell": {"a": 9.104}, "sites": [["La", "12a", 0.375, 0, 0.25], ["Se", "16c", 0.0746, 0.0746, 0.0746]], "relaxed_in": "r²SCAN", "starting_structure": "a measured one from the Crystallography Open Database"}, "values": {"longitudinal_sound_speed_of_a_polycrystal_in_km/s": 3.92, "shear_sound_speed_of_a_polycrystal_in_km/s": 1.89, "Debye_mean_of_the_sound_speeds_in_km/s": 2.13, "highest_sound_speed_in_any_direction_in_km/s": 3.93, "lowest_sound_speed_in_any_direction_in_km/s": 1.86, "acoustic_impedance_of_a_polycrystal_in_MRayl": 25.3, "Debye_temperature_from_the_elastic_constants_in_K": 211, "least_lattice_thermal_conductivity_at_300_K_by_Cahill's_model_in_W/(m_K)": 0.46, "lattice_thermal_conductivity_at_300_K_by_Slack's_formula_in_W/(m_K)": null}, "notes_on_the_results": {"notes": ["Sound, from the elastic constants by the DFT code's r²SCAN: in a polycrystal 3.92 km/s lengthwise and 1.89 in shear, from a bulk modulus of 68.2 GPa, a shear modulus of 23.1 GPa and a density of 6.45 g/cm³. Its acoustic impedance is 25.3 MRayl.", "The three waves' speeds in km/s are 3.90, 1.92 and 1.92 along a. Over all directions they range from 1.86 to 3.93.", "Debye temperature: 211 K, from a mean speed of 2.13 km/s, which is over the single crystal's directions and weights the slowest waves most.", "Cahill's model gives 0.46 W/(m K) at 300 K for the conductivity that its lattice would have as a glass, which is roughly the least that it could have.", "In r²SCAN it is a metal, whose electrons carry and scatter heat, so Slack's estimate is left out.", "A strain moves atoms by up to 0.09 Å, so a constant may depend on the strain's size."]}, "run_times": {"this_calculation": ["r²SCAN relaxation in a fixed cell for the elastic constants, 3 runs (14 atoms, 9×9×9 k-mesh): from 25 s (1 step) to 4.8 min (8 steps) on 16 vCPUs (AMD EPYC), summing to 8.9 min.", "r²SCAN single point for the elastic constants (14 atoms, 9×9×9 k-mesh): 20 s on 16 vCPUs (Intel Xeon).", "Together these used 2.5 vCPU-hours."]}}